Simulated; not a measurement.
{"formula": "MgTe", "space_group": "F-43m", "property": "doping limits", "method": {"name": "r²SCAN+rVV10 supercells of the charged native defects, at one k-point, corrected for their size, and set against HSE06's band edges", "program": "VASP 6.6.1, with our DFT code for the band edges and the permittivity, and pydefect 0.10.1 for the correction", "known_error": "Where two crystals' limits differed by 0.75 eV or more, the one with the lower value had reached the higher measured carrier density in 26 of 26 p-type pairs, mostly against three oxides, and 36 of 47 n-type ones, and in wide gaps the limits can be too hopeful by 0.7 eV or more."}, "notes": ["A limit is the Fermi level at which the first of these native defects costs nothing, and says nothing of whether a dopant dissolves or is shallow.", "The remaining notes are on the crystal's structure and ground state.", "The gap in r²SCAN+rVV10 is typically 20 to 30% too narrow, by our tests.", "With spin–orbit coupling a gap in r²SCAN+rVV10 is usually too narrow, so it needn't be nearer the real one than the gap without."], "structure": {"cell": {"a": 6.441}, "sites": [["Mg", "4a", 0, 0, 0], ["Te", "4c", 0.25, 0.25, 0.25]], "relaxed_in": "r²SCAN+rVV10", "starting_structure": "a calculated one from the Open Quantum Materials Database"}, "values": {"host_band_gap_eV": 3.33, "p_type_limit_above_valence_band_eV": 0.27, "n_type_limit_below_conduction_band_eV": -0.05, "growth_for_these_limits": "the best for each doping"}, "ground_state": {"method": "r²SCAN+rVV10", "program": "our DFT code", "energy_above_hull_meV_per_atom": 0, "magnetic_order": "none"}, "notes_on_the_results": {"notes": ["The limits are from vacancies of Mg and Te; interstitial Mg and Te; the antisites Te on Mg and Mg on Te. Net charges are in brackets, with any spin. With its electrons paired, each is taken at its usual charges, or, if it has none, at growing charges of both signs, up to one that is too great for it, and beyond 4 only as far as its ions' full charges lead. Unpaired electrons are tried where one of those states has a level for them. A listed state needn't be the defect's stable one anywhere in the gap, and at a high charge may include carriers that the host traps beside it. The supercell has 54 atoms, and its images lie 13.7 Å apart. There, at one mean-value k-point, away from Γ, VASP relaxed 34 defect structures with PBEsol, and then, with r²SCAN+rVV10, each defect's best at each charge that it held. A relaxation stops, often at its first step in the second functional, once it is predicted to gain under 4 meV more in the first or 8 meV in the second, and that gain is counted. One that runs out of steps may have up to 50 meV left. The size correction (after Kumagai and Oba) uses a static permittivity of 7.2.", "Aligned by the mean electrostatic potential, HSE06's valence-band top lies 0.27 eV below r²SCAN+rVV10's, and its conduction-band bottom 0.02 eV below r²SCAN+rVV10's, whose gap is 3.08 eV with the supercell's settings. These values leave out spin–orbit coupling, which narrows the ground state's gap by 0.26 eV. The chemical potentials are bounded by the crystal's competing phases, calculated in our DFT code with r²SCAN+rVV10 at 0 K. Any lower form of its own formula is ignored.", "p-type limit: 0.27 eV, counted from the valence-band top into the gap. With the Fermi level there, interstitial Mg (2+) costs nothing. This is in the growth that favours p-type doping most, with chemical potentials, counted from the elements at 0 K, of −1.97 eV for Mg and −0.09 eV for Te, in equilibrium with solid MgTe₂ from the Materials Project.", "In that growth, with the Fermi level at the valence-band top, the formation energies, in the order in which the donors would pin it, are −0.54 eV for interstitial Mg (2+), 0.18 eV for Te on Mg (2+), 0.74 eV for the Te vacancy (2+), 0.59 eV for Te on Mg (+, spin 1/2), 2.40 eV for Mg on Te (4+), 2.51 eV for Mg on Te (3+, spin 1/2), 3.14 eV for Mg on Te (2+), 1.99 eV for interstitial Mg (+, spin 1/2), 2.44 eV for the Te vacancy (+, spin 1/2) and 5.05 eV for Mg on Te (+, spin 1/2). Interstitial Mg (2+) has 4 Te at 2.77 Å.", "n-type limit: −0.05 eV, counted from the conduction-band bottom into the gap, and so inside the band. Only with the Fermi level there would the Mg vacancy (2−) cost nothing. In a gap this wide, the error in that edge leaves it open whether n-type doping is hindered. This is in the growth that favours n-type doping most, with chemical potentials, counted from the elements at 0 K, of 0.00 eV for Mg and −2.06 eV for Te, in equilibrium with elemental Mg.", "In that growth, with the Fermi level at the conduction-band bottom, the formation energies, in the order in which the acceptors would pin it, are 0.09 eV for the Mg vacancy (2−), 2.40 eV for the Te vacancy (3−, spin 1/2), 1.66 eV for the Te vacancy (2−), 4.58 eV for Mg on Te (4−), 3.45 eV for Mg on Te (3−, spin 1/2), 6.08 eV for Mg on Te (5−, spin 1/2), 3.05 eV for Mg on Te (2−), 1.53 eV for the Te vacancy (−, spin 1/2), 3.08 eV for interstitial Te (2−), 2.01 eV for the Mg vacancy (−, spin 1/2), 2.83 eV for Mg on Te (−, spin 1/2) and 3.70 eV for interstitial Te (−, spin 1/2). Where a defect costs more at a greater charge, by these energies it never takes that charge with the Fermi level in the gap. Around the Mg vacancy (2−), its 4 nearest Te (at first 2.79 Å away) move about 0.15 Å inwards.", "HSE06 often falls short in a gap this wide. DD-RSH-CAM, a hybrid whose exact exchange follows the crystal's screening in r²SCAN, puts the band edges 4.0 eV apart, by our DFT code and without spin–orbit coupling. With its edges in place of HSE06's, the same defects would give a p-type limit of 0.62 eV and an n-type limit of 0.31 eV. In our tests on four oxides and nitrides, published n-type limits lay within about 0.2 eV of DD-RSH-CAM's, and three p-type ones between the two hybrids'.", "Te on Mg (4+) and Te on Mg (3+) are left out, since each doesn't hold that charge here, and takes electrons from the valence band or from distant atoms. Whether a defect holds a charge was tested only in PBEsol or r²SCAN, so a state that is left out might be held with the Fermi level between r²SCAN's band edge and HSE06's."]}, "run_times": {"this_property": ["Our DFT code, r²SCAN single point, 2 runs (2 atoms): 3 s (5×5×5 k-mesh) and 4 s (8×8×8 k-mesh) on 4 vCPUs (Intel Xeon).", "Our DFT code, r²SCAN single point with band energies, 3 runs (2 atoms): from 3 s (5×5×5 k-mesh, bands at 11 k-points) to 6 s (7×7×7 k-mesh, bands at 4 k-points) on 4 vCPUs, summing to 13 s.", "Our DFT code, HSE06 single point (2 atoms, 4×4×4 k-mesh): 6 s on 16 vCPUs (AMD EPYC).", "Our DFT code, r²SCAN DFPT Γ-point phonons, permittivity and Born charges with their ground state (2 atoms, 5×5×5 k-mesh, further k-points of its own for the field's response): 11 s on 4 vCPUs (AMD EPYC).", "pydefect, finite-size charge corrections, 56 runs: 2 to 3 s each on 4 vCPUs, summing to 2.0 min.", "Our DFT code, r²SCAN DFPT permittivity and Born charges with their ground state (2 atoms, 5×5×5 k-mesh, further k-points of its own for the field's response): 4 s on 4 vCPUs (Intel Xeon 6975P-C).", "Our DFT code, RPA@r²SCAN dielectric matrix at one q-point with its ground state (2 atoms, 2×2×2 k-mesh, 600 empty bands, 150 eV screening cutoff): 4 s on 4 vCPUs (AMD EPYC).", "Our DFT code, DD-RSH-CAM single point (2 atoms, 4×4×4 k-mesh): 5 s on 16 vCPUs (AMD EPYC).", "Its runs, timed or not, include those on the perfect crystal, and any on an element, but not those behind its hull of competing phases."]}}